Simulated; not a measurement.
{"film": "amorphous Ga–Zn oxide (Ga:Zn = 5:1)", "defect": "one added O", "series": "Added O atoms in amorphous Ga–Zn oxide (Ga:Zn = 5:1), from site to site", "method": "Plane-wave PAW DFT in our DFT code, at the one k-point (¼, ¼, ¼) and at the film's own fixed lattice. r²SCAN found the structures, with the middle of a smooth cutoff at 330 eV in the searches and then at 540 eV. HSE06, DD-PBE0 and HISS are single points at those structures, at 510 eV. DD-PBE0 has 1/ε∞ = 0.309 of exact exchange, by the film's calculated ε∞, and HISS is a double range-separated hybrid. An even number of electrons was relaxed without spin, and then tested for a lower magnetic state in r²SCAN, but in the hybrids only at a peroxide's saddles with a narrow gap. \"HSE06, relaxed\" is no single point, but has each structure converged again in HSE06. At each charge DFT relaxed starting structures about the site. Where a first round of those gave a form of the wanted sort, with an even number of electrons, a learned potential proposed more. The lowest form of that sort was taken, which needn't be the lowest in the cell. Where hops were searched, it then settled, step by step, into any lower minimum that it reaches with its charge kept, either over less than 0.2 eV or, if that minimum is no hop away, by a way no higher than its lowest hop. The film wasn't annealed about it. At −2 the added O is an oxide ion like the rest, and is taken to be the one that is left over when all O are matched to the perfect film's sites by the least movement. At 0 two O are bonded, as a peroxide. The first starts lay within about 3.5 Å of the chosen O, and were followed wherever they relaxed to. The charge −1, which has one hole within 4.2 Å of the added O, was searched from their forms. A single hole counts as trapped if two atoms have at least 0.45 of its spin in r²SCAN, by Hirshfeld's moments. r²SCAN tends to spread a hole, and to distort the film too little about it. It may find none where a hybrid would, and the hybrids' single points may bind one too weakly. That, or a missed form, would make the correlation energy U too low. So a hole was also relaxed in HSE06 directly, with the metals pushed back from one O near the defect, and the spin set there. It began from r²SCAN's lowest minimum, or from the form with no hole, and r²SCAN's starts may include its result. In \"HSE06, relaxed\", levels and comparisons between sites take the lower of the two forms, unless that hole went over 4.2 Å away. Where it's over 0.1 eV the lower, those comparisons leave out the other methods' values that involve this charge, as a film's means always do. They leave out those values in every method where HSE06's hole didn't stay at the defect, and r²SCAN's lies over 0.2 eV above one that spread or went elsewhere. A formation energy has the Fermi level at the same method's conduction edge, counts O from ½O₂ at rest, and has Kumagai and Oba's correction for a charge's images. A level (q/q′) is the Fermi level at which those charges' lowest forms tie. Unless they say otherwise, levels are counted from the same method's conduction edge in the perfect cell, with its atoms at rest, so a positive one is in the band. The valence edge is that cell's highest filled level, and a level under it means that the holes would rather be in the band. Two charges' forms may lie at different places, and what is calculated from both then includes the energy of that move. The edges are from a 2×2×2 mesh through Γ. Electrons that spread over more than a quarter of the atoms are the band's, and give no value. Atoms' charges and spins, lengths and harmonic wavenumbers are r²SCAN's, the last with all but the defect's own atoms held. A free energy adds the ideal gases, those atoms' modes and an O₂'s spin states, less the chosen O's three modes for each O of the film that those atoms include or replace, and no other change in the film's vibrations or edges. To see whether the glass itself had relaxed, each of r²SCAN's forms was undone and relaxed, which can miss a gain. A form one hop away wasn't, and may include one. It's the end of a hop that was recorded, and others may end lower. In, Ga and Zn count as bonded to O, F or N within 2.65, 2.35 and 2.5 Å, and to Cl within 0.35 more. Two anions are bonded within 2.1 Å, or 2.3 with Cl. A metal's count of O leaves out an added O₂. Its bond to O is broken or made if it passes that length by 0.15 Å on both sides. Coordinates are in Å from the middle of the defect's anions, or from the O that has most of a lone hole, as are a form's distances to the chosen site and to other forms. The film's change leaves out any atom that is added or taken out, with its bonds.", "film's_making": "The film is modelled by 8 cubic, periodic and stoichiometric cells of 174 atoms, with no surface and no hydrogen of their own. A learned potential cooled each from a melt, at 10 K/ps from 1,900 to 700 K, at no pressure. r²SCAN relaxed the cells to zero pressure, though a cube keeps a shear stress of about 1 GPa, and aged them: it put a vacancy (neutral, and +2) or a proton at each O, or a hydride beside each metal atom, relaxed, undid that and relaxed again, and kept any form that was over 0.04 eV lower with no O–O or metal–metal bond. A wider search can still find lower ones. A sputtered or ALD film isn't made so, and its structure may differ.", "known_errors": "At 30 sites of ten such defects in three compositions, r²SCAN's search was repeated with up to twice the starts and other random shakes. Of their 55 forms, 51 kept their energy within 0.05 eV. The other four differed by 0.3 to 0.5 eV (20 to 35% of r²SCAN's mean gap), two each way, so a search can miss a lower form. In cells four times as large, relaxed again in r²SCAN at the lower cutoff and with no new search, 55 formation energies moved by 0.13 eV, and 39 levels by 0.12 (root mean squares; both about 9% of that gap). Those of charged added O, of two holes and of two trapped electrons moved by up to 0.5. At the same structures, 16 r²SCAN levels differed in VASP by 0.04 eV, and 47 formation energies by 0.08 (root mean squares; 3 and 6% of that gap). From each method's conduction edge, 27 two-electron levels of added O, and of N, F or Cl in an O's place, lay on average 0.60 eV higher in r²SCAN than in the RPA with G₀W₀'s edge, and 0.42 higher in HSE06 (20 and 14% of G₀W₀'s gap). DD-PBE0's and HISS's differed from the RPA's by 2 and 4% of it (root mean squares).", "lab_check": "No energy or level of this defect in an amorphous film was compared with a measurement, so those and their trends with composition are unchecked. We found no sound measured energy of a peroxide of In, Ga or Zn. In crystals, the enthalpies of making Li₂O₂, SrO₂ and BaO₂ from their metals' oxides and O₂ were compared with measured ones, at 298 K and with r²SCAN's harmonic modes. HSE06's were too high by 0.29 eV for each added O (a root mean square; 49% of their size), which misses our bar of 0.2 eV, DD-PBE0's by 49%, HISS's by 41% and r²SCAN's by 27%. HSE06's changes between metals were off by 17% of the measured changes, within our bar of 50%. HSE06's gap of amorphous InGaZnO₄ is 21% under measured ones, and DD-PBE0's and HISS's are 8 to 9% over.", "cell": {"atoms": "Ga60 Zn12 O102", "side_Å": 12.83, "film's_density_g/cm³": 5.2}, "site": "cell 3, site 162, an O that was chosen at random, apart from its cell's others", "cell's_gap_eV": {"r²SCAN": 2.12, "HSE06": 3.35, "DD-PBE0": 4.66, "HISS": 4.3, "HSE06, relaxed": 3.4}, "calculated_static_permittivity_in_the_correction": 11.0, "charges": [{"charge": "0", "starting_structures": "51", "it_is": "a peroxide ion", "bonds": ["O–O at 1.480 Å"], "its_anions": [{"atom": "O", "its_metals_(and_how_many_O_each_has)": "Ga at 2.06 Å (6 O), Ga at 2.07 Å (4 O)", "Bader_charge_e": -0.69}, {"atom": "O", "its_metals_(and_how_many_O_each_has)": "Ga at 1.93 Å (5 O), Ga at 2.06 Å (5 O)", "Bader_charge_e": -0.74}], "from_the_chosen_site_Å": 2.6, "film's_change": {"furthest_move": "Zn by 1.07 Å", "move_over_0.5_Å": "1 Zn, 1 Ga and 1 O", "bonds_broken": "1 Zn–O", "bonds_made": "1 Ga–O and 1 Zn–O"}, "atoms_within_3.5_Å_xyz": "O 0.08 -0.67 -0.30; O -0.07 0.67 0.30; Ga 1.02 0.88 1.86; Ga -1.71 -0.91 -1.30; Ga 2.12 -0.76 -0.64; Ga -0.30 2.12 -1.16; O 2.28 -0.46 1.17; O -1.44 0.93 -1.96; O 1.89 0.59 -1.90; O -2.73 -1.08 0.39; O -0.60 -1.29 -2.87; Zn -2.22 -1.00 2.23; O 0.49 -0.19 3.29; O 1.08 3.20 -0.50; O -0.46 2.20 2.58", "its_own_atoms'_wavenumbers_cm⁻¹": [874, 575, 461, 313, 280, 250], "formation_energy_eV": {"r²SCAN": 0.54, "HSE06": 0.73, "DD-PBE0": 0.74, "HISS": 0.72, "HSE06, relaxed": 0.72}, "to_add_for_a_free_energy_eV": {"against": "0.2 bar of O₂"}}, {"charge": "−1", "starting_structures": "8, of which 4 spread the hole over many atoms and 2 trapped their charge on other atoms", "its_anions": [{"atom": "O", "its_metals_(and_how_many_O_each_has)": "Ga at 1.88 Å (4 O), Ga at 1.98 Å (6 O)", "Bader_charge_e": -1.01, "spin": 0.53}], "atoms_with_at_least_0.1_of_the_hole's_spin": [{"atom": "O", "its_metals_(and_how_many_O_each_has)": "Ga at 1.88 Å (4 O), Ga at 1.98 Å (6 O)", "Bader_charge_e": -1.01, "spin": 0.53, "is_the_defect's_own_atom": true}, {"atom": "O", "its_metals_(and_how_many_O_each_has)": "Ga at 1.87 Å (4 O), Ga at 2.02 Å (5 O), Zn at 2.20 Å (5 O)", "Bader_charge_e": -1.1, "spin": 0.37, "from_the_first_Å": 2.28, "is_the_defect's_own_atom": false}], "from_the_chosen_site_Å": 3.03, "film's_change": {"furthest_move": "Ga by 0.94 Å", "move_over_0.5_Å": "1 Ga", "bonds_broken": "1 Ga–O"}, "atoms_within_3.5_Å_xyz": "O 0.00 0.00 0.00; Ga 1.82 0.39 -0.31; Ga -1.65 0.28 -1.06; O -0.27 2.08 0.89; Zn -1.45 0.65 2.08; O -2.62 0.10 0.65; Ga -1.79 -1.98 0.69; O -0.66 -0.03 -2.70; O 2.28 0.83 1.44; O 2.34 -1.22 -1.04; O -1.99 -1.68 -1.17; O 1.79 1.82 -1.52; O -1.39 2.14 -1.62; Zn 1.18 -2.75 -0.56; O -1.38 -1.30 2.38; Ga 1.09 2.18 2.16; O -0.29 -3.22 0.64; Zn 0.81 1.09 -3.10; Ga -0.33 3.33 -0.70", "formation_energy_eV": {"r²SCAN": -0.51, "HSE06": -0.32, "DD-PBE0": -0.84, "HISS": -0.67, "HSE06, relaxed": -0.37}, "of_which_the_images'_correction_in_r²SCAN_eV": 0.15, "the_hole_as_it_relaxed_in_HSE06_directly,_with_that_method's_lengths_and_spins": {"its_anions": [{"atom": "O", "its_metals_(and_how_many_O_each_has)": "Ga at 1.90 Å (4 O), Ga at 2.01 Å (6 O)", "spin": 0.62}], "atoms_with_at_least_0.1_of_the_hole's_spin": [{"atom": "O", "its_metals_(and_how_many_O_each_has)": "Ga at 1.90 Å (4 O), Ga at 2.01 Å (6 O)", "spin": 0.62, "is_the_defect's_own_atom": true}, {"atom": "O", "its_metals_(and_how_many_O_each_has)": "Ga at 1.85 Å (4 O), Ga at 2.02 Å (5 O), Zn at 2.20 Å (5 O)", "spin": 0.32, "from_the_first_Å": 2.24, "is_the_defect's_own_atom": false}], "from_the_chosen_site_Å": 3.03, "from_the_other_charges'_forms_Å": {"0": 1.3, "−2": 0.4}, "film's_change": {"furthest_move": "Ga by 0.87 Å", "move_over_0.5_Å": "1 Ga", "bonds_broken": "1 Ga–O"}, "formation_energy_eV": {"HSE06, relaxed": -0.36}}}, {"charge": "−2", "starting_structures": "48", "it_is": "an oxide ion", "its_anions": [{"atom": "O", "its_metals_(and_how_many_O_each_has)": "Ga at 1.88 Å (4 O), Ga at 1.96 Å (6 O), Zn at 2.01 Å (4 O)", "Bader_charge_e": -1.33}], "from_the_chosen_site_Å": 3.28, "film's_change": {"furthest_move": "Ga by 0.89 Å", "move_over_0.5_Å": "1 Ga, 1 Zn and 2 O", "bonds_broken": "1 Ga–O and 1 Zn–O", "bonds_made": "1 Ga–O"}, "atoms_within_3.5_Å_xyz": "O 0.00 0.00 0.00; Ga 1.75 0.64 -0.19; Ga -1.63 0.55 -0.93; Zn 0.57 -1.86 -0.49; O 2.34 -0.98 -0.88; Ga -2.00 -1.63 0.86; O -2.10 -1.39 -1.04; O -2.64 0.38 0.77; O -0.82 0.32 -2.66; Zn -1.51 1.00 2.21; O 2.16 1.14 1.56; O -0.53 2.62 1.23; O 1.71 2.09 -1.36; O -0.52 -2.90 0.77; O -1.53 -0.97 2.56; O -1.38 2.42 -1.45; Zn 0.69 1.44 -2.93; Ga 1.00 2.46 2.24; O 0.15 -2.64 -2.29", "its_own_atoms'_wavenumbers_cm⁻¹": [610, 433, 339], "formation_energy_eV": {"r²SCAN": -2.27, "HSE06": -2.55, "DD-PBE0": -3.67, "HISS": -3.46, "HSE06, relaxed": -2.63}, "of_which_the_images'_correction_in_r²SCAN_eV": 0.46, "to_add_for_a_free_energy_eV": {"against": "0.2 bar of O₂", "100 °C": 0.39}}], "between_the_charges'_forms_in_r²SCAN_Å": {"0 and −1": 1.3, "0 and −2": 1.7, "−1 and −2": 0.4}, "levels_from_the_conduction_edge_eV": {"(0/−2)": {"r²SCAN": -1.4, "HSE06": -1.64, "DD-PBE0": -2.21, "HISS": -2.09, "HSE06, relaxed": -1.67}, "(0/−1)": {"r²SCAN": -1.05, "HSE06": -1.05, "DD-PBE0": -1.58, "HISS": -1.39, "HSE06, relaxed": -1.09}, "(−1/−2)": {"r²SCAN": -1.76, "HSE06": -2.23, "DD-PBE0": -2.83, "HISS": -2.79, "HSE06, relaxed": -2.26}}, "those_levels_over_the_valence_edge_eV": {"(0/−2)": {"r²SCAN": 0.71, "HSE06": 1.71, "DD-PBE0": 2.45, "HISS": 2.21, "HSE06, relaxed": 1.73}, "(0/−1)": {"r²SCAN": 1.07, "HSE06": 2.3, "DD-PBE0": 3.08, "HISS": 2.91, "HSE06, relaxed": 2.31}, "(−1/−2)": {"r²SCAN": 0.36, "HSE06": 1.12, "DD-PBE0": 1.82, "HISS": 1.51, "HSE06, relaxed": 1.14}}, "correlation_energy_U,_the_second_electron's_level_less_the_first's_eV": {"r²SCAN": -0.71, "HSE06": -1.18, "DD-PBE0": -1.25, "HISS": -1.4, "HSE06, relaxed": -1.18}, "stablest_of_these_charges_at_the_conduction_edge,_before_any_hop": {"r²SCAN": "−2", "HSE06": "−2", "DD-PBE0": "−2", "HISS": "−2", "HSE06, relaxed": "−2"}, "those_methods_agree_on_it": true, "note_on_the_runs": "A run of rough relaxations has up to four, with the time of all and the steps of the longest.", "run_times": ["rough r²SCAN relaxations of a search, in our DFT code, 39 runs (174 to 175 atoms): 55 to 2,440 s each on 4 vCPUs (AMD EPYC, Intel Xeon).", "relaxations with a learned potential, and not DFT, 2 runs (175 atoms): 7 s each on one shared H100.", "r²SCAN relaxation and single point, in our DFT code, 4 runs (174 to 175 atoms): 191 to 1,063 s each on 8 vCPUs (AMD EPYC, Intel Xeon).", "single points in HSE06, DD-PBE0, HISS, with the search for lower states, in our DFT code, 4 runs (174 to 175 atoms): 40 to 108 s each on one H100.", "HSE06 relaxation and single point, in our DFT code, 5 runs (174 to 175 atoms): 22 to 61 s each on one H100.", "r²SCAN force constants by finite differences, in our DFT code, 3 runs (174 to 175 atoms): 383 to 734 s each on 8 vCPUs (AMD EPYC 9755, Intel Xeon).", "the molecule O₂ in each method, in our DFT code (2 atoms): 44 s on one H200.", "single points in r²SCAN, HSE06, DD-PBE0, HISS, with the search for lower states, in our DFT code (174 atoms): 124 s on one H100.", "single points in HSE06, with the search for lower states, in our DFT code (174 atoms): 39 s on one H100."]}